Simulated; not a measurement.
{"formula": "Ag2BeSnSe4", "space_group": "I-42m", "property": "Pockels effect", "method": {"name": "r²SCAN perturbation theory for χ⁽²⁾, the Raman tensors and the Born charges, and r²SCAN+rVV10 finite displacements for the vibrations at Γ, in a clamped cell at 0 K and at low optical frequency", "program": "The DFT code, with our own scripts for combining those by Veithen, Gonze and Ghosez's formula", "known_error": "The error of these figures isn't known, since our tests against measurement counted no such run."}, "notes": ["If spin–orbit coupling, which this response leaves out, makes the real gap narrower than r²SCAN's is without it, the electrons' response is probably larger, and if it closes or inverts the gap these values don't hold.", "The remaining notes are on the crystal's structure and ground state.", "The ground state's two gaps alone don't show whether spin–orbit coupling has inverted the bands.", "r²SCAN+rVV10 puts Cu's and Ag's filled d levels too high, so such a compound's gap is typically 0.6 to 1.1 eV too narrow, and can close."], "caution": "Some of these results are doubtful; see the notes after them.", "values": {"largest_r_pm_per_V": null, "largest_n3r_pm_per_V": null, "largest_n3r_over_the_permittivity_along_the_field_pm_per_V": null}, "structure": {"cell": {"a": 5.52, "c": 12.643}, "sites": [["Ag", "4d", 0, 0.5, 0.25], ["Be", "2a", 0, 0, 0], ["Sn", "2b", 0, 0, 0.5], ["Se", "8i", 0.2254, 0.2254, 0.1116]], "relaxed_in": "r²SCAN+rVV10", "starting_structure": "a calculated one, made by putting other elements into a structure from the Materials Project or the Crystallography Open Database and relaxing it with the learned potential PET-OMat"}, "ground_state": {"method": "r²SCAN+rVV10", "program": "dft", "energy_above_hull_meV_per_atom": 54, "magnetic_order": "none"}, "notes_on_the_results": {"notes": ["This run failed a check, so its figures are only in these notes, as calculated, and aren't given as values. In r²SCAN+rVV10 the gap is only 0.16 eV, under our limit of 0.3 eV, below which a response of third order may be far off. In r²SCAN+rVV10 the least direct gap is only 0.16 eV, under our limit of 0.7 eV, below which a response of third order depends strongly on the gap, and may not be converged. In r²SCAN+rVV10 the least direct gap is only 0.16 eV, under our limit of 0.3 eV, below which the response to a field may not be converged.", "The electrons' response keeps r²SCAN's own gap, which is about 0.2 eV on its k-mesh, though a mesh can miss the band edges. The cell is clamped, as above its acoustic resonances, so the part that a piezoelectric strain adds is left out.", "r in pm/V, with its electrons' and its ions' parts in brackets, and x, y and z along a, b and c: r₄₁ = +11.9 (+14.4, −2.51), r₆₃ = +6.49 (+11.7, −5.18), and symmetry gives the rest.", "The largest coefficient for any polarisation of the light and direction of the field is 12.3 pm/V, for light polarised at θ = 47° from z and φ = 45° from x, and a field at θ = 73° from z and φ = 45° from x. The clamped permittivity along that field is 13.8.", "Of that coefficient, taken as positive, the electrons give +15.5 pm/V and the ions −3.20. The ions' largest parts come from the vibrations at 137 cm⁻¹ (−2.12 pm/V, with its kinetic energy 68% on Se and 25% on Ag), 37 cm⁻¹ (−1.94 pm/V, with 43% on Ag, 31% on Se and 25% on Sn) and 409 cm⁻¹ (+1.10 pm/V, with 95% on Be).", "The electrons' refractive index n at low frequency is 3.264 for light polarised across c and 2.941 along it. A field E changes the refractive index n by −n³rE/2.", "The product n³r reaches 374 pm/V, for about the same light and field as r.", "The ratio of n³r to the clamped permittivity along the field reaches 28.4 pm/V, for light polarised at θ = 56° from z and φ = 45° from x, and a field at θ = 50° from z and φ = 45° from x. There n is 3.154, the clamped permittivity is 12.5, and r is 11.3 pm/V, of which the electrons give +15.4 pm/V and the ions −4.08. The ions' largest parts come from the vibrations at 146 cm⁻¹ (−1.73 pm/V, with its kinetic energy 59% on Ag and 38% on Se) and 137 cm⁻¹ (−1.57 pm/V, with 68% on Se and 25% on Ag)."]}, "run_times": {"this_property": ["r²SCAN DFPT Raman tensors and χ⁽²⁾ with their ground state (8 atoms, 4×4×4 k-mesh, 8×8×8 k-mesh for the density and further k-points of its own for the field's response): 12 min on 16 vCPUs (AMD EPYC).", "r²SCAN+rVV10 finite-difference Γ-point phonons with their ground state (8 atoms, 200 k-points): 94 s on 16 vCPUs (AMD EPYC).", "r²SCAN DFPT permittivity and Born charges with their ground state (8 atoms, 200 k-points, 600-point k-mesh for the density and further k-points of its own for the field's response): 4.6 min on 4 vCPUs (Intel Xeon Platinum 8375C).", "Together these used 3.9 vCPU-hours."]}}